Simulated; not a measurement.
{"formula": "Y3Mg2Au3In", "space_group": "Amm2", "property": "surface energy and work function", "of": {"face": "(0 1 0)", "terminations": ["half a plane of Mg, with Au at 0.60 Å beneath it as cut", "half a plane of Mg, with YAuIn at 1.63 Å beneath it as cut"]}, "method": {"name": "r²SCAN on a slab", "program": "dft", "known_error": "In our r²SCAN tests, work functions were 0.2 eV too low on average and up to 0.7 (37 faces of 16 crystals), and five elements' mean surface energies within 21% of measurement; compounds' are untested."}, "notes": ["The surface stress is rough: in our test on one face of a metal, it went from 0.8 to 1.9 N/m with the mesh and the thickness.", "The cut leaves half of one plane on each side, and a face that ends in a whole plane can have very different values.", "The cut breaks 9.7 Y–Au (3.07 to 3.16 Å), 9.7 Y–Mg (3.31 to 3.42 Å), 6.4 Mg–Au (2.73 to 2.90 Å), 6.4 Y–In (3.36 Å), 3.2 Au–In (2.97 Å), 1.6 Mg–In (3.30 Å) and 1.6 Mg–Mg (3.26 Å) bonds per nm², for the two new faces together.", "The slab's two sides differ, so its energy and stress are their means, and any pair of numbers is in the order of the terminations.", "The slab is bare and stoichiometric. A learned potential (PET-OMat) chose its cut and starting positions, from which r²SCAN relaxed it, with its middle held. A reconstruction may have been missed, and no other thickness was tried.", "The values leave out spin–orbit coupling."], "values": {"mean_surface_energy_J_per_m2": 1.22, "work_function_eV": [3.6, 3.72], "mean_tensile_surface_stress_averaged_over_directions_N_per_m": 1.0, "outer_atoms_move_out_from_slab_middle_A": [{"Mg": 0.08}, {"Mg": -0.1}]}, "structure": {"cell": {"a": 4.048, "b": 13.144, "c": 7.668}, "sites": [["Y", "2a", 0, 0, 0], ["Y", "4d", 0, 0.2027, 0.3788], ["Mg", "4e", 0.5, 0.1241, 0.7093], ["Au", "2a", 0, 0, 0.6012], ["Au", "4e", 0.5, 0.1699, 0.0791], ["In", "2b", 0.5, 0, 0.3348]], "relaxed_in": "r²SCAN", "starting_structure": "a guess, made by putting other elements into another crystal's structure, and relaxing or resizing it with learned potentials", "slab": {"atoms": 36, "thickness_A": 13.1, "surface_cell": {"a": 4.05, "b": 15.34, "gamma": 90.0}}}, "ground_state": {"method": "r²SCAN", "program": "dft", "energy_above_hull_meV_per_atom": 0, "magnetic_order": "none"}, "notes_on_the_results": {"notes": ["Another cut of this face gives 1.19 J/m², as the mean of its two sides."]}, "run_times": {"this_property": ["The learned potential PET-OMat, first guess at the structure, which DFT may not use (9 atoms): 11 s on 4 vCPUs (AMD EPYC).", "The learned potential PET-OMat, screening and relaxations of candidate slabs, 3 runs (at most 112 atoms): from 30 s (1 face) to 3.2 min (12 faces) on 16 vCPUs, summing to 4.8 min.", "r²SCAN relaxation in a fixed cell, 6 runs (cell with vacuum): from 34 s (18 atoms, 45 k-points, 4 steps) to 12 min (72 atoms, 15 k-points, 6 steps) on 16 vCPUs (Intel Xeon), summing to 20 min.", "r²SCAN single point, 11 runs: from 41 s (9 atoms, 1,120 k-points) to 7.7 min (72 atoms, 28 k-points, cell with vacuum) on 16 vCPUs (Intel Xeon), summing to 26 min.", "Together these used 13 vCPU-hours.", "These runs were for 6 cuts of its faces together."]}}